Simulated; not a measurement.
{"material": "amorphous Ga₂O₃", "defect": "As in place of Ga", "method": "These results are calculated by density functional theory, in the hybrid HSE06 unless a key names another functional. The film is modelled by 6 periodic cells, with no surface, which were chosen from 8 for a low energy and a wide gap. First the learned potential PET-MAD-S 1.6 quenched them from the melt at about 50 K/ps, with springs to keep hot anions from pairing. r²SCAN then aged each by keeping whichever of over 100 local disturbances lowered it, and r²SCAN+rVV10 relaxed it to zero stress. Plain r²SCAN then relaxed its atoms once more. Each site is a random Ga atom of a cell. The film only relaxes about the defect, and isn't melted or annealed with it, so an impurity that was there during growth may be bonded otherwise. Our plane-wave PAW DFT code relaxed each charge at fixed volume and spin, first in r²SCAN (500 eV) from distorted starts and from the neighbouring charges' structures, and then in HSE06 (450 eV) from the best of those, at the k-point (¼, ¼, ¼), with Γ too for the band edges. Spin–orbit coupling and zero-point motion are left out. Charged cells have Kumagai and Oba's correction, and vertical levels that of Gake et al., both in our own code, with the film's dielectric constants from perturbation theory in r²SCAN, at Γ in one to three of its cells.", "known_error": "In our tests, mostly on vacancies, H and main-group guests in oxides and nitrides, a site's thermodynamic level in HSE06 moved by 0.05 eV in VASP at the same structures (root mean square), by 0.2 in a cell four times as large, and by 0.2 with 60% more starts, which moved a mean of six sites by 0.1. Most hardly moved, and a few by 1 eV or more. Those starts moved HSE06's vertical levels by 0.4 eV, and formation energies in both HSE06 and r²SCAN by 0.2, apart from two sites in Si₃N₄. Where we compared them, HSE06's gaps of such cells lay from about 1.5 eV under measured ones (SiO₂ and AlN) to about 1 over (Nb₂O₅), so whether a level near an edge is in a real film's gap isn't settled.", "check_against_measurements": "In HSE06, eleven vertical levels in amorphous oxides were 0.9 eV from measured absorption, photoemission and detrapping energies (root mean square), which misses our bar of 0.6, though an absorption also has the attraction that these leave out. The error in a change was 1.2 eV, against 2.1 for predicting none. HSE06's thermodynamic levels in two silicate glasses failed against redox potentials in melts: under 80% of pairs were in order, and changes were worse than predicting none. A melt compensates each charge and these cells don't, and the errors follow the defect's charge, by about 1 eV for each unit.", "definitions": "A level is the Fermi level at which two relaxed charges are equal in energy, whatever barrier lies between them. A vertical level keeps the atoms of its first charge, and has no attraction between electron and hole. Each method's edges are its own highest filled and lowest empty levels of the same cell with nothing added. They can be tail states, and they and the film's own traps can lie on the miscoordinated atoms that a fast quench leaves. U is the level at which a charge gains an electron less that at which it loses one. It is given only at sites where every carrier is on or beside the defect, and the spin on the As changes in both steps with no bond between anions made or broken, so its mean needn't be the difference of the mean levels. A carrier counts as spread if under about half of it lies in a sphere of 15 atoms' volume. So small a cell can't hold a shallow, hydrogen-like state. A state with no unpaired electron is spin-restricted. Each method has its own state of each charge, which is the lowest that it found, except that one with a spread carrier has to be 0.7 eV lower to count, and one with a carrier trapped elsewhere 0.5 eV. Charges that weren't tried can be lower, as the film itself can trap further carriers. A bond is any contact within 0.45 Å of the covalent radii's sum that no third atom bridges at over 80°. Formation energies have the Fermi level at the method's own valence edge, and exchange atoms with black As and α-Ga. They leave out what the glass itself gained, where undoing the defect shows a gain. If the As held all the change, its formal valence would be the charge plus 3. An atom's spin or share is that in its Voronoi cell.", "charges_tried": ["+2", "+1", "0", "−1"], "site": "4 of 6", "place_angstrom": [0.94, 1.61, 7.55], "bonds_of_the_Ga_that_was_there_in_r2scan": "O at 1.85, O at 1.87, O at 1.87, O at 1.88 Å", "the_host_cells_atoms_by_number_of_bonds_in_r2scan": {"Ga": {"4": 15, "5": 23, "6": 4}, "O": {"3": 53, "4": 10}}, "structure_before_relaxing_made_from_the_r2scan_host": {"lattice_angstrom": [[10.569, -0.073, -0.268], [-0.071, 10.594, 0.08], [-0.266, 0.076, 10.57]], "positions_angstrom": {"Ga1": [5.75, 8.42, 4.75], "Ga2": [0.6, 3.63, 4.98], "Ga3": [1.84, 9.27, 3.07], "Ga4": [3.6, 7.51, 6.93], "Ga5": [6.19, 9.57, 7.2], "Ga6": [1.08, 9.78, 0.24], "Ga7": [9.38, 9.26, 2.07], "Ga8": [5.06, 2.81, 3.34], "Ga9": [3.12, 1.49, 0.92], "Ga10": [7.86, 6.61, 6.37], "Ga11": [5.91, 2.19, 6.37], "Ga12": [7.28, 0.48, 4.23], "Ga13": [10.01, 6.97, 4.43], "Ga14": [1.47, 3.83, 9.96], "Ga15": [7.93, 7.07, 0.19], "Ga16": [7.8, 3.69, 4.24], "Ga17": [5.35, 0.47, 9.79], "Ga18": [3.54, 5.74, 9.87], "Ga19": [9.54, 4.31, 1.7], "Ga20": [6.12, 4.52, 1.06], "Ga21": [9.98, 2.07, 9.99], "Ga22": [9.15, 9.82, 6.56], "Ga23": [0.95, 8.21, 8.66], "Ga24": [3.84, 2.69, 8.31], "Ga25": [8.58, 10.05, 9.67], "Ga26": [7.16, 2.46, 9.34], "Ga27": [0.76, 6.53, 0.89], "Ga28": [4.34, 7.13, 2.34], "Ga29": [9.33, 5.62, 9.03], "Ga30": [4.71, 10.16, 2.38], "Ga31": [2.49, 4.43, 2.23], "Ga32": [7.83, 1.65, 1.48], "Ga33": [2.11, 6.01, 4.49], "Ga34": [7.45, 6.41, 3.06], "Ga35": [10.12, 1.03, 3.78], "Ga36": [4.97, 4.96, 5.73], "Ga37": [6.31, 5.44, 8.51], "Ga38": [8.95, 3.47, 7.28], "Ga39": [2.84, 1.27, 5.24], "Ga40": [1.12, 9.18, 5.79], "Ga41": [4.0, 8.6, 9.93], "O42": [0.43, -0.04, 6.88], "O43": [8.92, 7.64, 2.99], "O44": [-0.41, 0.32, 0.46], "O45": [7.54, 6.81, 8.97], "O46": [5.89, 4.25, 4.35], "O47": [6.12, 6.02, 6.78], "O48": [4.56, 4.07, 2.01], "O49": [2.29, 5.37, 0.38], "O50": [9.59, 3.0, 3.75], "O51": [5.73, 6.98, 3.63], "O52": [3.86, 1.63, 9.93], "O53": [7.19, 0.71, 10.33], "O54": [4.38, 1.34, 2.3], "O55": [2.17, 10.56, 1.52], "O56": [2.04, 2.95, 1.13], "O57": [0.43, 5.53, 5.16], "O58": [4.7, 8.76, 6.19], "O59": [2.31, 4.08, 4.12], "O60": [7.86, 4.58, 2.51], "O61": [4.3, 7.1, 0.54], "O62": [6.68, 6.37, 1.3], "O63": [6.91, 2.1, 3.29], "O64": [10.26, 9.3, 9.02], "O65": [3.53, 6.12, 5.72], "O66": [3.68, 8.76, 2.95], "O67": [2.22, 9.07, 9.74], "O68": [0.75, 8.31, 1.51], "O69": [6.37, 0.44, 5.93], "O70": [5.17, 9.58, 8.74], "O71": [8.52, 0.3, 2.54], "O72": [7.92, 9.82, 7.95], "O73": [8.43, 8.77, 0.51], "O74": [5.74, 1.76, 8.3], "O75": [0.14, 10.06, 3.44], "O76": [9.33, 5.82, 0.39], "O77": [2.75, 1.69, 7.1], "O78": [1.07, 1.89, 9.39], "O79": [8.8, 1.91, 8.52], "O80": [5.22, 4.94, 9.88], "O81": [4.89, 3.67, 7.04], "O82": [0.3, 6.75, 9.53], "O83": [6.77, 2.88, 0.52], "O84": [4.49, 2.01, 4.93], "O85": [3.97, 7.07, 8.64], "O86": [7.25, 8.35, 5.93], "O87": [0.05, 3.09, 6.8], "O88": [1.87, 8.08, 7.09], "O89": [2.86, 4.19, 8.85], "O90": [5.04, 9.78, 0.63], "O91": [2.44, 10.11, 4.85], "O92": [8.91, 0.4, 5.08], "O93": [0.57, 5.19, 2.26], "O94": [6.11, 9.78, 3.55], "O95": [9.38, 2.64, 0.97], "O96": [9.92, 8.24, 5.85], "O97": [7.6, 4.12, 8.68], "O98": [9.11, 5.48, 7.18], "O99": [8.26, 5.86, 4.7], "O100": [1.15, 1.82, 4.69], "O101": [10.25, 3.99, 9.39], "O102": [7.62, 3.04, 6.01], "O103": [1.25, 7.81, 4.33], "O104": [2.91, 6.18, 2.83], "As105": [0.94, 1.61, 7.55]}}, "gap_in_hse06_ev": 3.67, "gap_in_r2scan_ev": 2.52, "levels": [{"charges": "+2/+1", "above_valence_edge_in_hse06_ev": 3.27, "below_conduction_edge_in_hse06_ev": 0.41, "above_valence_edge_in_r2scan_ev": 2.25}, {"charges": "+1/0", "above_valence_edge_in_hse06_ev": 1.59, "below_conduction_edge_in_hse06_ev": 2.08, "above_valence_edge_in_r2scan_ev": 0.86}, {"charges": "0/−1", "above_valence_edge_in_hse06_ev": 5.11, "below_conduction_edge_in_hse06_ev": -1.44, "above_valence_edge_in_r2scan_ev": 4.19, "notes_on_hse06": ["Here it lies above the conduction edge, so charge −1 is at best metastable."]}, {"charges": "+2/0", "above_valence_edge_in_hse06_ev": 2.43, "below_conduction_edge_in_hse06_ev": 1.24, "above_valence_edge_in_r2scan_ev": 1.56}], "vertical_levels": [{"from_charge": "+1", "to_charge": "+2", "above_valence_edge_in_hse06_ev": 0.25, "below_conduction_edge_in_hse06_ev": 3.42}, {"from_charge": "+1", "to_charge": "0", "above_valence_edge_in_hse06_ev": 3.2, "below_conduction_edge_in_hse06_ev": 0.48}, {"from_charge": "0", "to_charge": "+1", "above_valence_edge_in_hse06_ev": 0.3, "below_conduction_edge_in_hse06_ev": 3.38}, {"from_charge": "−1", "to_charge": "0", "above_valence_edge_in_hse06_ev": 2.56, "below_conduction_edge_in_hse06_ev": 1.12}], "u_by_charge_in_hse06_ev": {"+1": -1.68, "0": 3.52}, "states_in_hse06": [{"charge": "+2", "unpaired_electrons": 0, "lowest_of_the_charges_tried_at_fermi_levels": "below 2.43 eV", "formation_energy_in_r2scan_ev": -0.51, "correction_included_in_hse06_ev": 0.66, "bonds_of_the_added_As": "O at 1.68, O at 1.69, O at 1.72, O at 1.72 Å", "unpaired_electrons_tried_in_either_method": [0], "starts": {"HSE06": 1, "r²SCAN": 7}, "largest_force_ev_per_angstrom": 0.047, "relaxed_positions_of_atoms_that_moved_over_0.15_angstrom": {"Ga1": [5.91, 8.41, 4.78], "Ga2": [0.63, 3.63, 4.78], "Ga5": [6.07, 9.72, 7.3], "Ga14": [1.48, 4.02, 10.0], "Ga22": [8.88, 9.57, 6.42], "O58": [4.87, 8.69, 6.25], "O70": [5.01, 9.71, 8.78], "O77": [2.61, 1.79, 7.06], "O78": [1.01, 1.75, 9.16], "O86": [7.47, 8.26, 5.84], "O87": [0.08, 2.95, 6.85]}}, {"charge": "+1", "unpaired_electrons": 1, "carriers": "on or beside the defect", "formation_energy_in_r2scan_ev": 1.74, "correction_included_in_hse06_ev": 0.23, "bonds_of_the_added_As": "O at 1.76, O at 1.78, O at 1.79, O at 2.22 Å", "atoms_with_most_spin": [{"atom": "As105", "spin": 0.31}, {"atom": "O42", "spin": 0.27, "from_the_added_atom_angstrom": 2.2, "bonds": "Ga at 1.85, Ga at 1.93, As at 2.22 Å"}, {"atom": "O87", "spin": 0.16, "from_the_added_atom_angstrom": 1.8, "bonds": "As at 1.79, Ga at 2.00, Ga at 2.09 Å"}, {"atom": "O78", "spin": 0.11, "from_the_added_atom_angstrom": 1.8, "bonds": "As at 1.76, Ga at 1.98, Ga at 2.19 Å"}], "unpaired_electrons_tried_in_either_method": [1], "starts": {"HSE06": 1, "r²SCAN": 12}, "largest_force_ev_per_angstrom": 0.013, "relaxed_positions_of_atoms_that_moved_over_0.15_angstrom": {"Ga10": [8.0, 6.66, 6.36], "Ga22": [9.07, 9.57, 6.49], "Ga40": [1.41, 9.16, 5.74], "O42": [0.42, -0.41, 6.76], "O77": [2.61, 1.78, 7.09], "O78": [1.08, 1.93, 9.22], "O91": [2.55, 10.18, 4.75], "O92": [8.88, 0.25, 5.08], "O96": [9.61, 7.8, 6.1], "O100": [1.08, 1.77, 4.82]}}, {"charge": "0", "unpaired_electrons": 0, "carriers": "on or beside the defect", "lowest_of_the_charges_tried_at_fermi_levels": "above 2.43 eV", "formation_energy_in_r2scan_ev": 2.6, "bonds_of_the_added_As": "O at 1.80, O at 1.83, O at 1.85 Å", "unpaired_electrons_tried_in_either_method": [0, 2], "starts": {"HSE06": 1, "r²SCAN": 20}, "largest_force_ev_per_angstrom": 0.031, "relaxed_positions_of_atoms_that_moved_over_0.15_angstrom": {"Ga4": [3.72, 7.35, 6.96], "Ga19": [9.52, 4.4, 1.5], "Ga22": [9.06, 9.45, 6.48], "Ga23": [0.86, 8.32, 8.45], "Ga40": [1.48, 9.01, 5.77], "O42": [0.42, -0.91, 6.95], "O44": [-0.32, 0.41, 0.35], "O50": [9.55, 2.87, 3.87], "O64": [10.15, 9.11, 9.21], "O67": [2.18, 9.14, 9.59], "O77": [2.62, 1.85, 7.13], "O78": [1.11, 2.11, 9.28], "O82": [0.41, 6.74, 9.42], "O85": [4.16, 7.08, 8.67], "O87": [0.15, 3.26, 6.92], "O88": [1.96, 7.75, 7.04], "O92": [8.93, 0.17, 5.09], "O96": [9.49, 7.67, 6.02], "O99": [8.22, 5.69, 4.65], "O100": [1.07, 1.74, 4.88], "O101": [10.25, 4.08, 9.59]}}, {"charge": "−1", "unpaired_electrons": 1, "carriers": "on or beside the defect", "formation_energy_in_r2scan_ev": 6.8, "correction_included_in_hse06_ev": 0.08, "bonds_of_the_added_As": "O at 1.84, O at 1.86 Å", "atoms_with_most_spin": [{"atom": "As105", "spin": 0.65}], "other_minima": [{"uncorrected_energy_over_this_in_hse06_ev": -0.57, "unpaired_electrons": 1, "carriers": "some spread over the cell"}], "unpaired_electrons_tried_in_either_method": [1], "starts": {"HSE06": 2, "r²SCAN": 16}, "largest_force_ev_per_angstrom": 0.023, "relaxed_positions_of_atoms_that_moved_over_0.15_angstrom": {"Ga4": [3.73, 7.32, 6.94], "Ga11": [5.76, 2.12, 6.42], "Ga19": [9.54, 4.41, 1.49], "Ga22": [9.11, 9.5, 6.53], "Ga23": [0.87, 8.34, 8.45], "Ga38": [8.76, 3.47, 7.31], "Ga39": [2.91, 1.25, 5.38], "Ga40": [1.52, 9.02, 5.77], "O42": [0.47, -0.88, 6.93], "O50": [9.57, 2.84, 3.91], "O64": [10.17, 9.18, 9.18], "O65": [3.61, 5.99, 5.67], "O77": [3.41, 1.36, 7.14], "O78": [1.04, 2.05, 9.35], "O85": [4.13, 7.03, 8.66], "O87": [-0.02, 3.24, 6.93], "O88": [1.97, 7.75, 7.03], "O92": [8.94, 0.19, 5.13], "O96": [9.5, 7.7, 6.07], "O100": [1.14, 1.75, 4.95], "O101": [10.24, 4.08, 9.63], "As105": [0.69, 1.66, 7.56]}}]}